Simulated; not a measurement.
{"step": "BHI* → BI* + H*", "face": "Mo(321)", "about": "Part of a network of reactions for the thermal atomic layer deposition of Mo on itself. The slab was cut from the crystal at rev-vdW-DF2's lattice (a = 3.149 Å), and is 8.2 Å thick, with its lowest 45% of atoms held. It has narrow (110) terraces, between close-packed steps. In rev-vdW-DF2's tests of this slab with Cl, CO and an adatom, a finer k-mesh than the energies' moved an energy of adsorption by up to 0.02 eV (0.9%), a wider cell (where the site was the same) by 0.010 eV (0.5%), and more held layers by 0.007 eV (0.4%), where the percentages are of those energies' mean size.", "method": "Plane-wave PAW DFT in our DFT code. rev-vdW-DF2 made the structures and vibrations, from starts that learned potentials proposed, and r²SCAN+rVV10, optB88-vdW and RPBE are single points on those structures. optB88-vdW is close kin to rev-vdW-DF2, so their agreement shows little, and RPBE has no dispersion, so it binds large fragments too weakly. A star marks what is adsorbed. Each fragment is alone in its cell on a clean face, where a film that grows is crowded and rough. Energies are electronic, with no zero-point energy unless they say so. The slab is Mo66, with its lowest 30 atoms held, in a cell of 1.11 nm² by 22.5 Å, with a dipole correction. Its k-mesh is 2×2 shifted for structures and 3×3 for energies, which are extrapolated from a Gaussian smearing of 0.2 eV. Each energy had a search for lower electronic states. rev-vdW-DF2's also tested for a magnet, and the other methods have spin only where it found one. Wavenumbers are with the slab held still, so by the reduced mass the stretch of a bond to one of its atoms is too low, by up to about half where that atom is much the lighter. Reactants and products are each at their lowest found, and apart, from runs that aren't among those timed here. Atoms count as bonded within 1.22 times the sum of their covalent radii plus 0.1 Å, and hollows of different stacking aren't told apart.", "search": "The learned potential PET-MAD began 18 scans and 40 guesses with the bonds half made, and refined the lowest. Another learned potential climbed from 32 copies of the lowest tops. DFT tried 3 of the lowest paths, and a lower one may exist. Moves between sites and conformers are taken to be faster than the step. One calculator jumped between all these structures, which is the likely cause of any warning on its trajectory's energy.", "known_errors": ["Against 15 barriers of small molecules on Ru, Rh, Ir and NiAl, derived from measurements (three are those of functionals that match molecular beams, one of them RPBE), the mean absolute error was 0.41 eV (46% of the mean size) in rev-vdW-DF2, 0.50 (55%) in r²SCAN+rVV10, 0.35 (39%) in optB88-vdW and 0.16 (18%) in RPBE. On average rev-vdW-DF2 put the 7 from the gas 0.56 eV (77%) too low, the 5 splittings on the surface 0.29 eV (31%) too low and the 3 recombinations 0.28 eV (22%) too high. In rev-vdW-DF2, 29 differences between them of over 0.2 eV (0.87 on average) were 58% off, and 86% had the right sign. So rev-vdW-DF2 missed our pass mark (0.2 eV and 25%, with differences under 50% off and 85% right in sign). RPBE met it. Trends between faces are barely tested. No measured case had a halogen, a precursor or a large ligand, or was on Mo or a silicide.", "A random 162 steps were searched again on PET-MAD alone, about three times as hard and from another seed. In rev-vdW-DF2 its top was over 0.1 eV lower (about 14% of a typical barrier) in 24, and that much higher in 11. Only 10 of the lower ones were converged saddles that lead to the products, and those were at most 0.5 eV lower.", "As a test of the program alone, VASP made r²SCAN+rVV10 single points on the same structures for 1099 steps of smaller fragments without spin. Its barriers differed from our DFT code's by a mean 0.004 eV (0.6% of their mean size), and by at most 0.03."], "outcome": "The top is a saddle that was converged on DFT's forces, with a negative curvature along its mode. DFT relaxations from its two sides gave the structures before and after it. Those could stop at 0.05 eV/Å, so either may be a shelf and no true minimum.", "top_above_the_reactants_eV": {"r²SCAN+rVV10": 0.7, "optB88-vdW": 0.76, "RPBE": 0.66}, "reaction_energy_eV": {"rev-vdW-DF2": -0.07, "r²SCAN+rVV10": -0.18, "optB88-vdW": -0.1, "RPBE": -0.29, "range": "0.22 eV, 138% of their mean size (0.11 eV without RPBE)", "signs": "agree"}, "rates": {"about": "By transition-state theory, at kT/h over the highest in free energy of the top and the two sides, with no tunnelling, diffusion or count of equivalent paths. Where two fragments meet, a constant is per site, and is to be multiplied by both coverages. The adsorbate's atoms vibrate harmonically on a rigid slab, with imaginary modes and those under 50 cm⁻¹ raised to that, which understates the entropy of what is loosely bound.", "°C": [200, 300, 400], "forward": {"rev-vdW-DF2_zero_point_change_to_the_top_eV": -0.09, "rev-vdW-DF2_prefactor_over_the_top_at_300_°C_per_s": "1.3e+13", "log10_rate_constant_per_s": {"rev-vdW-DF2": [6.1, 7.4, 8.3], "r²SCAN+rVV10": [6.6, 7.8, 8.7], "optB88-vdW": [6.0, 7.3, 8.2], "RPBE": [7.0, 8.1, 8.9], "range": [1.0, 0.8, 0.7], "range_without_RPBE": [0.6, 0.5, 0.5]}}, "backward": {"rev-vdW-DF2_zero_point_change_to_the_top_eV": -0.05, "rev-vdW-DF2_prefactor_over_the_top_at_300_°C_per_s": "9.6e+12", "log10_rate_constant_per_s": {"rev-vdW-DF2": [4.7, 6.2, 7.3], "r²SCAN+rVV10": [4.0, 5.6, 6.8], "optB88-vdW": [4.3, 5.9, 7.0], "RPBE": [3.3, 5.0, 6.3], "range": [1.4, 1.2, 1.0], "range_without_RPBE": [0.7, 0.6, 0.5]}}}, "in_rev-vdW-DF2": {"apart": {"BHI*": "B to 3 Mo; H to 1 Mo; I to 2 Mo", "BI*": "B to 4 Mo; I to 2 Mo", "H*": "H to 2 Mo"}, "along_the_path": {"before": {"eV_against_the_top_on_the_structures_mesh": -0.61, "parting_B1–H2_Å": 1.26, "bonded": "B to 3 Mo; H to 1 Mo; I to 2 Mo"}, "top": {"eV_against_the_top_on_the_structures_mesh": 0.0, "parting_B1–H2_Å": 1.94, "bonded": "B to 3 Mo; H to 1 Mo; I to 2 Mo"}, "after": {"eV_against_the_top_on_the_structures_mesh": -1.9, "parting_B1–H2_Å": 3.75, "bonded": "B to 5 Mo; H to 2 Mo; I to 2 Mo"}}, "at_the_top": {"bonds_to_the_slab_Å": {"B1–Mo(s)": [2.08, 2.25, 2.32], "H2–Mo(s)": [1.79], "I3–Mo(s)": [2.92, 2.97]}, "own_bonds_Å": {"B1–I3": 2.26}, "bader_charge_e": -0.87, "bader_charges_e": {"B1": -0.36, "H2": -0.28, "I3": -0.23}, "work_function_eV": {"clean": 4.45, "with_it": 4.42}, "d_band_centre_of_the_bonded_atoms_when_clean_eV": -0.18, "largest_move_of_a_slab_atom_Å": 0.24, "wavenumbers_cm-1": "854i 39 58 107 291 349 446 606 1590", "structure_Å": "B1 0.00 0.00 1.16; H2 -1.01 1.58 1.68; I3 -0.59 -2.09 1.81; Mo(s) -1.11 -0.76 -0.73; Mo(s) -0.18 1.78 0.11; Mo(s) 1.91 -0.24 0.00; Mo(s) 0.89 -2.71 -0.69"}}, "notes": ["Past the top further bonds part, to give B* + H* + I*, so the path doesn't end at the equation's products, and any backward rate follows only from detailed balance."], "run_times": ["a search for a fragment's poses with the learned potential PET-MAD (69 atoms): 165 s on 16 vCPUs (AMD EPYC).", "a search for a step's saddles with the learned potential PET-MAD (69 atoms): 1,039 s on 16 vCPUs (AMD EPYC).", "rev-vdW-DF2 search for a saddle and its ends in our DFT code, with the learned potential PET-MAD choosing the steps, 2 runs (69 atoms): 608 to 1,338 s each on 16 vCPUs (AMD EPYC).", "rev-vdW-DF2 relaxation of a slab in our DFT code (66 atoms): 29 s on 16 vCPUs (AMD EPYC).", "rev-vdW-DF2 single point on a slab in our DFT code, with a search for lower electronic states, 3 runs (66 to 69 atoms): 15 to 478 s each on 16 vCPUs (AMD EPYC).", "r²SCAN+rVV10 single point on a slab in our DFT code, with a search for lower electronic states, 2 runs (66 to 69 atoms): 109 to 200 s each on 16 vCPUs (AMD EPYC, Intel Xeon).", "optB88-vdW single point on a slab in our DFT code, with a search for lower electronic states, 2 runs (66 to 69 atoms): 31 to 41 s each on 16 vCPUs (AMD EPYC).", "RPBE single point on a slab in our DFT code, with a search for lower electronic states, 2 runs (66 to 69 atoms): 29 to 57 s each on 16 vCPUs (AMD EPYC, Intel Xeon).", "searches for saddles and their ends with a learned potential, and not DFT (69 atoms): 24 s on one shared H100.", "rev-vdW-DF2 force constants of an adsorbate by finite differences in our DFT code (69 atoms): 706 s on 16 vCPUs (Intel Xeon)."]}